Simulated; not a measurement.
{"formula": "GdScS2I2", "space_group": "Pmm2", "property": "electric field gradients and quadrupole couplings", "method": {"name": "r²SCAN+rVV10", "program": "dft", "known_error": "In our tests on 74 crystals, none a known magnet or with a U, 83 quadrupole couplings lay typically 10% from the measured ones, but small ones can be far off, and in four salts with nearly degenerate d orbitals Fe's Mössbauer splittings were mostly 1.6 to 3 times too large."}, "notes": ["The gradients are for atoms at rest. Vzz is the tensor's principal value of largest size. A coupling is the size of eQVzz/h, for the isotope's tabulated quadrupole moment Q (Stone, IAEA, INDC(NDS)-0833, 2021). A site's number counts its element's sites in the structure's order.", "Spin–orbit coupling is left out, which can move the gradients at and beside Gd and I. In our tests it moved some heavy elements' by next to nothing, and Bi's in Bi₂Se₃ by over half.", "The gradient at Gd is less sure than the known error says: in our tests on three metals, Gd's was 0.4 to 1.6 times the measured one.", "The gradients are those of the magnetic state, whose order, uneven filling of the orbitals or slight distortion can give a site a gradient or an asymmetry that the structure's symmetry forbids. Where it makes a site's atoms differ, the largest is given. An NQR line leaves out the hyperfine field of that order, which would split it.", "The remaining notes are on the crystal's structure and ground state.", "The gap in r²SCAN+rVV10 is typically 20 to 30% too narrow, by our tests.", "With spin–orbit coupling a gap in r²SCAN+rVV10 is usually too narrow, so it needn't be nearer the real one than the gap without.", "r²SCAN+rVV10 can choose the wrong magnetic order, or give one to a crystal that really has none."], "structure": {"cell": {"a": 4.057, "b": 5.223, "c": 9.136}, "sites": [["Gd", "1a", 0, 0, 0], ["Sc", "1d", 0.5, 0.5, 0.2399], ["S", "1b", 0, 0.5, 0.0628], ["S", "1c", 0.5, 0, 0.2033], ["I", "1b", 0, 0.5, 0.4666], ["I", "1c", 0.5, 0, 0.7514]], "relaxed_in": "r²SCAN+rVV10", "starting_structure": "a calculated one from the Open Quantum Materials Database"}, "values": {"sites": {"Gd": {"Vzz_1e21_V_per_m2": -2.75, "asymmetry": 0.1, "isotope": "155Gd", "quadrupole_coupling_size_MHz": 84.6, "highest_NQR_line_MHz": 42.4}, "Sc": {"Vzz_1e21_V_per_m2": -0.91, "asymmetry": 0.15, "isotope": "45Sc", "quadrupole_coupling_size_MHz": 4.85, "highest_NQR_line_MHz": 1.04}, "S1": {"Vzz_1e21_V_per_m2": 2.1, "asymmetry": 0.46, "isotope": "33S", "quadrupole_coupling_size_MHz": 3.52, "highest_NQR_line_MHz": 1.82}, "S2": {"Vzz_1e21_V_per_m2": 2.76, "asymmetry": 0.64, "isotope": "33S", "quadrupole_coupling_size_MHz": 4.63, "highest_NQR_line_MHz": 2.47}, "I1": {"Vzz_1e21_V_per_m2": -17.2, "asymmetry": 0.53, "Vzz_axis": "along b", "isotope": "127I", "quadrupole_coupling_size_MHz": 285, "highest_NQR_line_MHz": 81.5}, "I2": {"Vzz_1e21_V_per_m2": -7.39, "asymmetry": 0.66, "Vzz_axis": "along b", "isotope": "127I", "quadrupole_coupling_size_MHz": 123, "highest_NQR_line_MHz": 34.4}}}, "ground_state": {"method": "r²SCAN+rVV10", "program": "dft", "energy_above_hull_meV_per_atom": 36, "magnetic_order": "antiferromagnetic"}, "notes_on_the_results": {"notes": ["By Löwdin's projections, I1's p orbital along the axis of Vzz holds 1.86 electrons, and the two across it 1.73 each on average; I2's p orbital along the axis of Vzz holds 1.83 electrons, and the two across it 1.73 each on average. These counts move charge from anions to cations, so they compare only between sites with like neighbours, and to about 0.03 electron. In our tests an imbalance of under 0.2 electron followed the gradient poorly."]}, "run_times": {"this_property": ["r²SCAN+rVV10 single point with electric field gradients (12 atoms, 96 k-points, spin-polarised): 46 s on 16 vCPUs (Intel Xeon).", "r²SCAN+rVV10 single point (12 atoms, 96 k-points, spin-polarised): 50 s on 16 vCPUs (Intel Xeon).", "Together these used 26 vCPU-minutes."]}}